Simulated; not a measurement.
{"formula": "Mn2Ti2O7", "space_group": "C2/m", "property": "refractive index and optical absorption", "method": {"name": "r²SCAN+U by independent particles, moved to HSE06's gap, without excitons, local fields, phonons or spin–orbit coupling", "program": "dft", "known_error": "We have no test on magnets, and in our tests on 54 other crystals with direct gaps over 1.2 eV, it missed the refractive index measured below the gap by 3% on average."}, "notes": ["HSE06 can hold up moments and open a false gap in a compound that is really a metal, as many with one d electron or a mixed valence are.", "The onsets share the error of HSE06's gap. In our tests on 44 magnetic insulators of 3d metals, HSE06 missed the measured gap, mostly an edge of absorption, by 0.7 eV on average, and was usually too wide.", "Coordinates of k are in the reciprocal axes of the conventional cell.", "The remaining notes are on the crystal's structure and ground state.", "In our tests on oxides, the gap in r²SCAN with a U missed measured ones by 0.5 eV on average, and was about as often too wide as too narrow.", "r²SCAN+U can choose the wrong magnetic order, or give one to a crystal that really has none."], "caution": "Some of these results are doubtful; see the notes after them.", "structure": {"cell": {"a": 6.147, "b": 8.733, "c": 5.098, "beta": 95.74}, "sites": [["Mn", "4g", 0, 0.3115, 0], ["Ti", "4i", 0.2676, 0, 0.397], ["O", "2c", 0, 0, 0.5], ["O", "4i", 0.4224, 0, 0.7372], ["O", "8j", 0.2489, 0.1806, 0.2027]], "relaxed_in": "r²SCAN+U (U = 1.7 eV on Mn and 1.4 eV on Ti)", "starting_structure": "a calculated one from the Alexandria database"}, "values": {"refractive_index_at_long_wavelengths": 2.22, "electronic_permittivity": 4.96, "refractive_index_at_589_nm": 2.95, "refractive_index_at_589_nm_by_polarisation": {"along b": 2.2, "at 18° from c": 2.2, "at 12° from a": 4.46}, "birefringence_at_long_wavelengths": 0.447, "birefringence_at_589_nm": 2.259, "abbe_number": null, "onset_of_direct_absorption_at_1_per_μm_eV": 2.09, "onset_above_band_gap_eV": 0.49, "onset_of_direct_absorption_at_10_per_μm_eV": 2.12, "direct_absorption_at_589_nm_per_μm": 7.6, "efficiency_of_an_ideal_solar_cell_0.5_μm_thick_by_direct_absorption_percent": 14.9}, "ground_state": {"method": "r²SCAN+U", "program": "dft", "energy_above_hull_meV_per_atom": 123, "magnetic_order": "ferromagnetic", "kind_of_order_is_decided_in_this_method": false}, "notes_on_the_results": {"notes": ["Every transition is moved up by 1.30 eV, which makes the least direct gap 2.09 eV, as in HSE06. The band gap in HSE06 is 1.60 eV, and without phonons nothing is absorbed between the two.", "The transition across r²SCAN+U's least direct gap, at the zone-boundary point k = (0, 0, 0.5), is weak: its Kane energy 2|p|²/m is 0.30 eV, as a mean over polarisations. No transition at that point up to 3.0 eV higher has a mean Kane energy of 1 eV. But absorption is strong just above that gap, so the transition across the least direct gap doesn't describe the edge.", "Some polarisation reaches 1 per μm at 2.09 eV, and at 2.50 eV all of them do, a spread of 0.41 eV. The first polarisation lies at 13° from a and the last at 20° from c, 89° apart.", "Up to 9 eV, the mean ε₂, smoothed by 0.1 eV, has peaks of 2.9 at 2.2 eV, 3.0 at 4.9 eV, 5.7 at 6.6 eV and 6.0 at 8.6 eV.", "Light of 589 nm lies above the direct gap, so the index there is the real part of a complex one, which we haven't tested and which can change fast with the wavelength. The mean index doesn't rise from 656 nm to 486, where it is 2.46 and 2.16, so it has no Abbe number.", "The mean indices, the absorption, its onsets and the efficiency are from n and k averaged over the three principal polarisations, whose permittivities are the eigenvalues of the complex tensor. The electronic permittivity is the mean of those eigenvalues in the static limit, and so needn't be the mean index squared. At 589 nm the three polarisations have indices of 2.20, 2.20 and 4.46, and coefficients 4πk/λ of 0.03, 0.72 and 22 per μm. The onsets that are given for single polarisations are for linear ones, which needn't be these. Where the polarisations differ much, a real film or powder can be far from their mean, depending on its grains' size and orientation.", "Sunlight (AM1.5G) offers 25.6 mA/cm² above the band gap of 1.60 eV, of which a film 500 nm thick on a mirror, with no reflection at its front, absorbs 12.7 by direct transitions. With only the radiative loss of a perfect absorber with that gap, a film's efficiency would be 14.9%. With so indirect a gap a real film also absorbs with a phonon's help, as silicon does, and could be far more efficient. That is as uncertain as the absorption near the edge.", "The shift exceeds the gap that it corrects, so the strength of the absorption near the edge is uncertain. Where that absorption is strong, the index is uncertain too, even at long wavelengths. In a magnet one shift for all transitions is crude, and those within an ion's own shell, which colour many such crystals, are missing.", "The remaining notes are on the crystal's structure and ground state.", "The magnetic order is undecided, since the lowest states are too close to rank with confidence.", "The gap depends on the order: in r²SCAN+U and on the same k-points, another state, with opposed spins and no net moment, has a gap that is 0.16 eV wider."]}, "run_times": {"this_property": ["HSE06 single point with band energies (11 atoms, 60 k-points, bands at 3 k-points, spin-polarised): 26 s on 16 vCPUs (AMD EPYC).", "r²SCAN+U single point with independent-particle optics (11 atoms, 288 k-points, 104 bands, k·p interpolation between the k-points, spin-polarised): 46 s on 16 vCPUs (AMD EPYC).", "r²SCAN+U single point with independent-particle optics (11 atoms, 288 k-points, 1 k-point for the optics, 35 empty bands, spin-polarised): 32 s on 16 vCPUs (AMD EPYC).", "Together these used 28 vCPU-minutes."]}}